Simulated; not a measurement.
{"formula": "ScAg", "space_group": "Pm-3m", "property": "relaxed structure and ground state", "method": {"name": "PBE", "program": "VASP 6.6.1", "in_general": "The crystal is relaxed with density functional theory in VASP, a plane-wave PAW code, using PBE, a GGA functional, with spin. DFT starts from a learned potential's guess (PET-MAD or PET-OMat) where that lies near the starting structure, and from the starting structure too where the guess goes far. A few collinear magnetic orders are tried wherever a moment survives, and the relaxation keeps the starting symmetry unless such an order lowers it. All this is at 0 K, for perfectly ordered crystals, without zero-point energy, spin–orbit coupling, a Hubbard U or long-range dispersion forces. VASP gives the energies, forces and stresses, and our own optimiser moves the atoms and the cell, with the stress corrected for the finite cutoff."}, "values": {"volume_Å3_per_atom": 20.31, "density_g_per_cm3": 6.25, "formation_energy_eV_per_atom": -0.29, "band_gap_eV": 0.0, "magnetic_order": "none"}, "structure": {"cell": {"a": 3.438}, "sites": [["Sc", "1a", 0, 0, 0], ["Ag", "1b", 0.5, 0.5, 0.5]], "relaxed_in": "PBE", "starting_structure": "a measured one from the Crystallography Open Database", "before_relaxation": {"space_group": "Pm-3m", "cell": {"a": 3.412}, "sites": [["Sc", "1a", 0, 0, 0], ["Ag", "1b", 0.5, 0.5, 0.5]]}}, "measured": ["Measured at an unlisted temperature: a = 3.412 Å (Transactions of the Metallurgical Society of AIME 224, 1082, 1962; COD 1509537). The relaxed volume is 2.3% larger."], "notes_on_the_results": {"notes": ["Relaxed ScAg: space group Pm-3m, 2 atoms in the primitive cell, 20.31 Å³ per atom, 6.25 g/cm³", "Neighbours: Sc has 8 Ag at 2.98 Å and 6 Sc at 3.44 Å. Ag has 8 Sc at 2.98 Å and 6 Ag at 3.44 Å.", "Formation energy: −0.290 eV per atom, from hcp Sc (space group P6_3/mmc) and fcc Ag (space group Fm-3m).", "Magnetism: no moments. No lower state came from starting with parallel or opposed spins.", "Band gap (PBE): none, so it is a metal. The density of states at the Fermi level, averaged over about 0.1 eV, is 0.77 per eV per atom."]}, "run_times": {"this_calculation": ["VASP, PBE single point, 7 runs (light settings): from 8 s (2 atoms, 11×11×11 k-mesh) to 33 s (4 atoms, 8×8×8 k-mesh, spin-polarised) on 16 vCPUs, summing to 2.2 min.", "The learned potential PET-OMat, finite-difference Hessian to precondition DFT's relaxation, 2 runs (2 atoms): 7 to 14 s each on 4 vCPUs.", "VASP, PBE relaxation, 2 runs (2 atoms, 2 steps): 17 s (1,372 k-points) and 24 s (2,916 k-points) on 16 vCPUs (Intel Xeon).", "VASP, PBE single point with band energies (2 atoms, 1,024 k-points, bands at 118 k-points): 18 s on 16 vCPUs (Intel Xeon).", "Together these used 52 vCPU-minutes."]}}